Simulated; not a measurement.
{"formula": "Y2Cu3Ga5", "space_group": "Ibam", "property": "plasma frequency and Fermi velocity", "method": {"name": "r²SCAN", "program": "The DFT code and BoltzTraP2 26.3.1", "known_error": "In our tests on 28 metals, its plasma frequencies missed the measured ones by 13% in the median and were mostly too high, most of all in the magnets Fe and FeSn, at 1.7 and 2.6 times the measured."}, "notes": ["BoltzTraP2 interpolated the bands from 6141 irreducible k-points. The sums over the Fermi surface are at 300 K, without spin–orbit coupling. The plasma frequency is Drude's, unscreened. All electrons are taken to have one mean free path λ, which isn't calculated. Correlations that make electrons heavier are left out."], "caution": "The crystal's structure or ground state is in some doubt; see the notes after the results.", "values": {"plasma_frequency_eV": 4.8, "rms_fermi_velocity_1e5_m_per_s": 6.45, "resistivity_times_mean_free_path_1e-16_ohm_m2": 14.9, "lowest_plasma_frequency_eV": 4.63, "highest_plasma_frequency_eV": 4.89, "resistivity_times_mean_free_path_along_best_axis_1e-16_ohm_m2": 14.6, "resistivity_times_mean_free_path_along_worst_axis_1e-16_ohm_m2": 15.3}, "structure": {"cell": {"a": 10.187, "b": 11.59, "c": 5.793}, "sites": [["Y", "8j", 0.242, 0.3714, 0], ["Cu", "4a", 0, 0, 0.25], ["Cu", "8j", 0.1229, 0.6299, 0], ["Ga", "4b", 0.5, 0, 0.25], ["Ga", "8g", 0, 0.24, 0.25], ["Ga", "8j", 0.1479, 0.111, 0]], "relaxed_in": "r²SCAN", "starting_structure": "a calculated one from the Alexandria database"}, "ground_state": {"method": "r²SCAN", "program": "dft", "energy_above_hull_meV_per_atom": 0, "magnetic_order": "none"}, "notes_on_the_results": {"notes": ["The plasma frequency is 4.89 eV along b, 4.87 along c and 4.63 along a, with a root mean square of 4.80. On their own k-mesh, these sums have 0.36 states per eV and atom at the Fermi level.", "The resistivity times λ is 14.6 × 10⁻¹⁶ Ω m² along b, 14.7 along c and 15.3 along a, with a harmonic mean of 14.9.", "The remaining notes are on the crystal's structure and ground state.", "Learned potentials relaxed some other structures of this formula and put them higher, and DFT didn't calculate them, so one may still be lower."]}, "run_times": {"this_property": ["r²SCAN single point with band energies, 20 runs (20 atoms, 144 k-points): from 12 s (bands at 51 k-points) to 2.2 min (bands at 768 k-points) on 16 vCPUs, summing to 25 min.", "BoltzTraP2, band interpolation and Boltzmann transport, 5 runs (20 atoms): from 4 s (8 bands, 51 irreducible k-points) to 21 s (8 bands, 1,976 irreducible k-points) on 4 vCPUs (Intel Xeon), summing to 45 s.", "BoltzTraP2, band interpolation and Boltzmann transport (20 atoms, 8 bands, 6,141 irreducible k-points): 2.0 min on 32 vCPUs (Intel Xeon).", "Together these used 7.8 vCPU-hours."]}}